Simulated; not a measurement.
{"formula": "NH4Sc(NH3)F4", "space_group": "C2", "property": "refractive index and optical absorption", "method": {"name": "r²SCAN+rVV10 by independent particles, moved to HSE06's gap, without excitons, local fields, phonons or spin–orbit coupling", "program": "dft", "known_error": "In our tests on 54 crystals with direct gaps over 1.2 eV, it missed the refractive index measured below the gap by 3% on average, while Abbe numbers were about a quarter too high, and absorption near the edge was often only half the measured."}, "notes": ["Local fields would lower the index and the absorption most for light polarised perpendicular to its chains.", "The onsets rest on HSE06's gap, which is too narrow in such halides, and leave out excitons, which lower a real edge and so take back part of that error. In our tests on five, that gap lay from 1.5 eV under the measured edge of absorption to 0.3 above it.", "The remaining notes are on the crystal's structure and ground state.", "The gap in r²SCAN+rVV10 is typically 20 to 30% too narrow, by our tests."], "caution": "The crystal's structure or ground state is in some doubt; see the notes after the results.", "values": {"refractive_index_at_long_wavelengths": 1.49, "electronic_permittivity": 2.21, "refractive_index_at_589_nm": 1.5, "refractive_index_at_589_nm_by_polarisation": {"at 27° from a": 1.48, "at 52° from c": 1.49, "along b": 1.51}, "birefringence_at_long_wavelengths": 0.032, "birefringence_at_589_nm": 0.033, "abbe_number": 82, "onset_of_direct_absorption_at_1_per_μm_eV": 7.77, "onset_above_band_gap_eV": 0.09, "onset_of_direct_absorption_at_10_per_μm_eV": 8.28, "direct_absorption_at_589_nm_per_μm": 0, "efficiency_of_an_ideal_solar_cell_0.5_μm_thick_by_direct_absorption_percent": 0.0}, "structure": {"cell": {"a": 10.205, "b": 6.719, "c": 7.66, "beta": 115.07}, "sites": [["Sc", "2a", 0, 0, 0], ["Sc", "2b", 0, 0.0038, 0.5], ["N", "4c", 0.0986, 0.5108, 0.3419], ["N", "4c", 0.2359, 0.0022, 0.053], ["H", "4c", 0.0195, 0.6031, 0.3443], ["H", "4c", 0.0601, 0.4368, 0.211], ["H", "4c", 0.1296, 0.4106, 0.4541], ["H", "4c", 0.1855, 0.5976, 0.3551], ["H", "4c", 0.2163, 0.6255, 0.8674], ["H", "4c", 0.217, 0.3833, 0.8597], ["H", "4c", 0.2367, 0.4956, 0.0597], ["F", "2a", 0, 0.2978, 0], ["F", "2a", 0, 0.714, 0], ["F", "4c", 0.0757, 0.011, 0.2922], ["F", "4c", 0.1335, 0.7901, 0.651], ["F", "4c", 0.1502, 0.2161, 0.6317]], "relaxed_in": "r²SCAN+rVV10", "starting_structure": "a guess, made by putting other elements into another crystal's structure, and relaxing or resizing it with learned potentials"}, "ground_state": {"method": "r²SCAN+rVV10", "program": "dft", "energy_above_hull_meV_per_atom": 0, "magnetic_order": "none"}, "notes_on_the_results": {"notes": ["Every transition is moved up by 1.55 eV, which makes the least direct gap 7.68 eV, as in HSE06. That is also its band gap.", "The transition across r²SCAN+rVV10's least direct gap, at Γ, is weak: its Kane energy 2|p|²/m is 0.18 eV, as a mean over polarisations. The first transition at that point whose mean Kane energy is 1 eV or more lies 1.79 eV higher.", "Some polarisation reaches 1 per μm at 7.69 eV, and each has done so by 8.20 eV. But they don't all reach it at once until 8.80 eV.", "Up to 15 eV, the mean ε₂, smoothed by 0.1 eV, has peaks of 0.40 at 8.4 eV, 2.5 at 9.8 eV and 2.3 at 12.5 eV.", "The remaining notes are on the crystal's structure and ground state.", "The crystal's relaxation began in space group P1 with 28 atoms in the primitive cell, and ended within 0.03 Å of the higher symmetry of space group C2.", "Started from a learned potential's guess instead, DFT relaxes the crystal into another form, with space group P-1 and 8.72 Å³ per atom, which is 3 meV per atom lower."]}, "run_times": {"this_property": ["HSE06 single point with band energies (28 atoms, 3×3×3 k-mesh, bands at 7 k-points): 17 s on 16 vCPUs (AMD EPYC).", "r²SCAN+rVV10 single point with independent-particle optics (28 atoms, 80 k-points, 132 bands, k·p interpolation between the k-points): 65 s on 16 vCPUs (Intel Xeon).", "r²SCAN+rVV10 single point with independent-particle optics (28 atoms, 80 k-points, 1 k-point for the optics, 57 empty bands): 33 s on 16 vCPUs (Intel Xeon).", "Together these used 31 vCPU-minutes."]}}